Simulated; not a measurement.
{"formula": "Cu5AuZnGa2", "space_group": "Cmc2_1", "property": "Bader charges", "method": {"name": "r²SCAN, with Bader's analysis of the density", "program": "our DFT code", "known_error": "In our tests on over 100 crystals, our DFT code's and VASP's mean charges of an element differed by 0.01 e in the median, and by about 0.3 e at most, in perchlorates, where our DFT code's match a calculation with all the electrons."}, "notes": ["Sites are numbered by element in the order of the structure's list, and are given only where an element's atoms differ by 0.05 e or more.", "A Bader charge is not an oxidation state: in a salt it's usually smaller, and in an alloy it also counts how the atoms share the space.", "Our own script averages the atoms' charges, and gives any maximum of the density on a bond between two like atoms of a non-metal or metalloid to those atoms.", "Electrons between the atoms, as in an electride, count as an atom's unless the density has a maximum there.", "The values leave out spin–orbit coupling."], "structure": {"cell": {"a": 3.745, "b": 12.867, "c": 10.184}, "sites": [["Cu", "4a", 0, 0.0047, 0], ["Cu", "4a", 0, 0.2008, 0.0614], ["Cu", "4a", 0, 0.3895, 0.1183], ["Cu", "4a", 0, 0.4127, 0.8752], ["Cu", "4a", 0, 0.4135, 0.6297], ["Au", "4a", 0, 0.3721, 0.3734], ["Zn", "4a", 0, 0.241, 0.7424], ["Ga", "4a", 0, -0.0005, 0.7469], ["Ga", "4a", 0, 0.1888, 0.474]], "relaxed_in": "r²SCAN", "starting_structure": "a calculated one from the Alexandria database"}, "values": {"mean_charges_e": {"Cu": -0.06, "Au": -0.74, "Zn": 0.38, "Ga": 0.34}, "charges_of_unlike_sites_e": {"Cu1": -0.02, "Cu2": 0.01, "Cu3": -0.05, "Cu4": -0.15, "Cu5": -0.12}, "mean_basin_volumes_Å3": {"Cu": 12.4, "Au": 20.2, "Zn": 13.6, "Ga": 13.5}}, "ground_state": {"method": "r²SCAN", "program": "our DFT code", "energy_above_hull_meV_per_atom": 82, "magnetic_order": "none"}, "run_times": {"this_property": ["Our DFT code, r²SCAN single point with Bader charges (18 atoms, 432 k-points): 89 s on 16 vCPUs (Intel Xeon)."]}}